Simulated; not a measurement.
{"formula": "Mn5(SO3)2(SO4)(OH)4·2H2O", "space_group": "P2_1/m", "property": "magnetic ordering temperature, exchange couplings and magnons", "method": {"name": "r²SCAN+U (U = 1.7 eV on Mn) fit to collinear orders' energies, with a classical Monte Carlo", "program": "The DFT code and UppASD 6.0.2", "known_error": "On oxides and fluorides with a U it was mostly too low, and came within a quarter of the measured ordering temperature for 7 of 9 in our first test but only 1 of 11 in a second, where it gave 0.1 to 2 times the measured one, and it was far too high for a ferromagnetic iodide."}, "notes": ["These values belong to the calculated collinear order, which may well not be the real one, and another order would have others.", "The couplings are from the energies of collinear orders, with the relaxed crystal held. 22 runs were made, in cells of up to 128 atoms. The k-meshes have 8 to 18 points.", "The model leaves out anisotropy, which can hold a collinear order against a small gain.", "The Curie–Weiss temperature is much rougher than an ordering temperature, and can have the wrong sign where couplings compete.", "A coupling's neighbours are the number of such pairs that an atom of its first site has, on average.", "With the same couplings, quantum spins S would have mean-field and Curie–Weiss temperatures (S + 1)/S times as large as these classical ones.", "With a U the couplings and magnons may still be too strong. Classical spins order too low, which can hide that in the temperature.", "An element's sites are numbered as they come in the structure.", "The remaining notes are on the crystal's structure and ground state.", "In our tests on oxides of divalent Mn or Ni, the gap in r²SCAN with a U was mostly too narrow, by up to 1.8 eV.", "r²SCAN+U can choose the wrong magnetic order, or give one to a crystal that really has none."], "caution": "Some of these results are doubtful; see the notes after them.", "values": {"curie_temperature_K": null, "mean_field_temperature_K": null, "curie_weiss_temperature_K": -52, "model_keeps_the_order": false, "magnon_bandwidth_meV": null, "mean_spins_with_what_they_induce_μB": {"Mn1": 5.0, "Mn2": 5.0, "Mn3": 5.0}, "chief_couplings": [{"pair": "Mn3–Mn3", "distance_Å": 3.41, "neighbours": 1, "spins": "parallel", "J_meV": -1.73}, {"pair": "Mn2–Mn2", "distance_Å": 3.44, "neighbours": 1, "spins": "parallel", "J_meV": -3.56}, {"pair": "Mn2–Mn3", "distance_Å": 3.61, "neighbours": 1, "spins": "opposed", "J_meV": -4.77}, {"pair": "Mn2–Mn3", "distance_Å": 5.53, "neighbours": 1, "spins": "opposed", "J_meV": 0.3}, {"pair": "Mn1–Mn3", "distance_Å": 3.73, "neighbours": 2, "spins": "opposed", "J_meV": -5.42}, {"pair": "Mn1–Mn3", "distance_Å": 3.77, "neighbours": 2, "spins": "opposed", "J_meV": -4.17}]}, "structure": {"cell": {"a": 7.584, "b": 8.572, "c": 10.863, "beta": 101.24}, "sites": [["Mn", "2e", 0.0541, 0.25, 0.1098], ["Mn", "4f", 0.0558, 0.0496, 0.36], ["Mn", "4f", 0.3092, 0.0511, 0.8943], ["H", "2e", 0.3134, 0.25, 0.3389], ["H", "2e", 0.3785, 0.25, 0.0797], ["H", "4f", 0.0306, 0.5624, 0.1321], ["H", "4f", 0.4107, 0.5153, 0.3354], ["H", "4f", 0.374, 0.6209, 0.4472], ["S", "2e", 0.2362, 0.25, 0.6129], ["S", "2e", 0.648, 0.25, 0.3107], ["S", "2e", 0.669, 0.25, 0.8851], ["O", "2e", 0.1857, 0.25, 0.3049], ["O", "2e", 0.2519, 0.25, 0.7559], ["O", "2e", 0.2702, 0.25, 0.0156], ["O", "2e", 0.5706, 0.25, 0.4258], ["O", "2e", 0.8477, 0.25, 0.3424], ["O", "2e", 0.8734, 0.25, 0.9306], ["O", "4f", 0.0375, 0.5232, 0.841], ["O", "4f", 0.1156, 0.108, 0.5672], ["O", "4f", 0.3178, 0.5571, 0.3757], ["O", "4f", 0.3983, 0.6079, 0.0495], ["O", "4f", 0.4155, 0.6078, 0.7622]], "relaxed_in": "r²SCAN+U (U = 1.7 eV on Mn)", "starting_structure": "a measured one from the Crystallography Open Database"}, "ground_state": {"method": "r²SCAN+U", "program": "dft", "energy_above_hull_meV_per_atom": 31, "magnetic_order": "ferrimagnetic", "kind_of_order_is_decided_in_this_method": false}, "notes_on_the_results": {"notes": ["They are fitted to E = −Σ J e·e over pairs of unit vectors, so a positive J favours parallel spins. There are 16 couplings, out to 5.5 Å, which take in those of longer bonds. Of the couplings, 10 are too small to tell from none, and taken as none. The fit misses the energies by 0.21 meV per spin, where those energies span 12 meV per spin. So large a misfit could hide weak couplings that matter, so the results are rough.", "All of one atom's couplings add up to: Mn1 +19.2, Mn2 +0.91, Mn3 +12.3 meV. In such a sum each counts as positive where it favours this order. In the model, parallel spins lie 11 meV per spin above this order, with the structure held.", "Cooled in UppASD, the model ends in a spiral or canted state, 0.65 meV per spin below this order. That gain is 12.4% of the cooled state's energy. In that state the Mn2–Mn2 pairs at 3.44 Å that are parallel in this order have a mean cosine of −0.76, and the Mn1–Mn3 pairs at 3.77 Å that are opposed in this order have a mean cosine of −0.80.", "In a classical Monte Carlo (UppASD) it is disordered even at a twenty-fifth of the 51 K of mean field, so no ordering temperature or magnons are given. Its couplings of over a twentieth of the strongest join the spins only into chains. In a ferrimagnet the Curie–Weiss temperature describes only the susceptibility far above the transition, and says little about the transition itself.", "The remaining notes are on the crystal's structure and ground state.", "The magnetic order is undecided, since the lowest states are too close to rank with confidence."]}, "run_times": {"this_property": ["r²SCAN+U single point, 22 runs (spin-polarised): from 10 s (64 atoms, 18 k-points) to 75 s (128 atoms, 8 k-points) on 16 vCPUs, summing to 14 min.", "UppASD, classical Heisenberg Monte Carlo temperature scan with the model's ground state (10 spins and 20 couplings per cell, supercells of some thousands of spins): 56 s on 16 vCPUs (Intel Xeon).", "Together these used 4.0 vCPU-hours."]}}